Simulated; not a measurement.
{"formula": "Pb2V3O9", "space_group": "Cc", "property": "a calculation that gave no result", "of": {"calculation": "magnetocrystalline anisotropy", "settings": {"functional": "r2SCAN", "self-consistent": false}}, "method": {"name": "magnetocrystalline anisotropy, for the crystal as relaxed in r²SCAN+U (U = 1 eV on V)", "program": "dft"}, "notes": ["The remaining notes are on the crystal's structure and ground state.", "r²SCAN+U can choose the wrong magnetic order, or give one to a crystal that really has none.", "A U can give moments to a compound with one d electron that really has none, as it does the metal SrVO₃, and VO₂, whose ions really pair."], "structure": {"cell": {"a": 7.636, "b": 16.373, "c": 7.039, "beta": 119.46}, "sites": [["Pb", "4a", 0.0112, 0.0473, 0.0304], ["Pb", "4a", 0, 0.3795, 0.5], ["V", "4a", 0.0477, 0.4197, 0.0172], ["V", "4a", 0.3284, 0.2554, 0.2998], ["V", "4a", 0.537, 0.3388, 1.0073], ["O", "4a", 0.1499, 0.0974, 0.7269], ["O", "4a", 0.2064, 0.4789, 0.9799], ["O", "4a", 0.1873, 0.3613, 0.2534], ["O", "4a", 0.2067, 0.2203, 0.4773], ["O", "4a", 0.3786, 0.275, 0.0497], ["O", "4a", 0.3898, 0.0179, 0.5479], ["O", "4a", 0.4067, 0.1412, 0.2843], ["O", "4a", 0.4166, 0.4003, 0.7841], ["O", "4a", 0.5408, 0.2868, 0.5082]], "relaxed_in": "r²SCAN+U (U = 1 eV on V)", "starting_structure": "a measured one from the Crystallography Open Database"}, "ground_state": {"method": "r²SCAN+U", "program": "dft", "energy_above_hull_meV_per_atom": 5, "magnetic_order": "antiferromagnetic"}, "notes_on_the_results": {"notes": ["The anisotropy is not settled, since second variation couldn't be solved, and self-consistent runs alone aren't made for an order of so low a symmetry. The finest k-mesh has 18 points, with a smearing of 0.05 eV."]}, "run_times": {"this_calculation": ["r²SCAN single point with force-theorem magnetic anisotropy, stopped by an error (56 atoms, 18 k-points, spin-polarised): 10 min on 16 vCPUs (AMD EPYC).", "r²SCAN single point (56 atoms, 18 k-points, spin-polarised): 2.1 min on 16 vCPUs (AMD EPYC).", "pymatgen, Ewald sums of magnetic dipoles: 1 s on 4 vCPUs (AMD EPYC).", "Together these used 3.2 vCPU-hours."]}}